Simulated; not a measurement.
{"material": "amorphous Er₀.₆La₀.₄O₁.₅ on GaN", "family": "amorphous insulators on GaN and silicon carbide", "design": {"channel": "GaN", "host": "Er", "guest": "La", "share": 0.4, "nitrogen": 0}, "what": "one periodic stack of amorphous Er₀.₆La₀.₄O₁.₅ and GaN(0001), with two interfaces", "formula": "Er24Ga120La16H18N120O69", "method": "Quenched from the melt with the learned potential PET-MAD, and partly relaxed in r²SCAN (our DFT code) with the channel's inner planes held. The barriers use this stack's line-up, HSE06 edges for the channel, and dielectric-dependent PBE0 edges for the vibrating glass. The channel is two mirrored halves, whose backs are capped with hydrogen and face each other across a gap.", "check_against_measurements": {"summary": "Barriers for holes were compared with 18 photoemission values from three groups, mostly of simple oxides on GaN. A change of insulator within one group's values was 0.63 eV off, against 1.03 eV for predicting no change, but among the metal oxides alone it was hardly better than predicting no change. Barriers for electrons failed the same check (1.6 eV off, no better than no change), and oxynitrides, the interface's own dipole and the other properties are unchecked.", "properties": {"barrier for holes": {"bar": "missed, with an error in a change of 0.63 eV, where 0.5 was allowed and predicting no change gives 1.03", "least_change_taken_as_resolved": "0.65 eV"}}, "failed": {"barrier for electrons": "an error in a change of 1.63 eV, against a bar of 0.50 and 1.60 for predicting no change"}}, "known_limit": "Against 12 measured cases on GaN and SiC, ten of this method's conduction edges were within about 0.8 eV, as often high as low. MgO's was about 3 eV too low, and that of an oxide of Al and Ti 1.5 eV too high. So a change in the barrier for electrons between insulators was no better than predicting none. Where our DFT code holds a lanthanide's 4f shell in the core, it uses pslibrary's PAW files with an added f projector. That projector was set by agreement with VASP, so a repeat in VASP isn't wholly independent.", "caveats": ["The learned potential treated Er as Y. DFT has Er with its 4f shell in the core, so the edges leave out any 4f levels.", "By our own rule, a cell is partly crystallised if its cations' strongest Bragg peak is over half a perfect crystal's. Glassy ones have 0.15 to 0.4 of it, and some lie between.", "The hybrid's gaps of these glasses can miss those of real films by about 2 eV either way. Silica's is 9.9 eV against a measured 8.9 (Afanas'ev and Stesmans, 2000), and MgO's barriers on GaN are 2.3 eV for holes and 0.1 for electrons, against a measured 1.2 and 2.8 (Supardan and colleagues, 2019)."], "quench_ps": 13.8, "partly_crystallised": false, "strongest_bragg_peak_of_the_cations": 0.461, "barriers_ev": {"electrons": 2.095, "holes": 0.2}, "r2scan_gap_at_one_k_point_ev": 1.707, "largest_force_left_ev_angstrom": 0.156, "structure_from_learned_potential": {"lattice_angstrom": [[9.567, 5.524, 0.0], [-9.567, 5.524, 0.0], [0.0, 0.0, 47.479]], "sites_fractional": [["Ga", 0.009, 0.5045, 0.591], ["Ga", 0.1739, 0.8316, 0.591], ["Ga", 0.0028, 0.0031, 0.5767], ["Ga", 0.164, 0.3248, 0.5928], ["Ga", 0.3427, 0.6698, 0.5922], ["Ga", 0.3318, 0.1612, 0.5919], ["Ga", 0.4999, 0.4968, 0.5938], ["Ga", 0.6702, 0.8405, 0.5934], ["Ga", 0.5003, 0.9996, 0.5941], ["Ga", 0.67, 0.3353, 0.5893], ["Ga", 0.834, 0.6694, 0.5926], ["Ga", 0.8378, 0.1723, 0.5823], ["N", 0.1745, 0.6681, 0.5772], ["N", 0.3377, 0.9997, 0.5776], ["N", 0.1722, 0.1683, 0.5753], ["N", 0.3317, 0.4947, 0.5793], ["N", 0.5073, 0.8398, 0.5777], ["N", 0.4987, 0.3309, 0.5778], ["N", 0.6664, 0.6699, 0.5794], ["N", 0.8343, 0.0025, 0.5757], ["N", 0.6668, 0.1646, 0.5771], ["N", 0.8396, 0.5055, 0.5777], ["N", 0.0031, 0.8337, 0.5768], ["N", 0.0052, 0.3366, 0.5763], ["Ga", 0.1687, 0.6669, 0.5364], ["Ga", 0.3344, 0.0001, 0.5367], ["Ga", 0.1725, 0.172, 0.5344], ["Ga", 0.3341, 0.5003, 0.5376], ["Ga", 0.5004, 0.8344, 0.537], ["Ga", 0.4994, 0.3338, 0.5368], ["Ga", 0.6659, 0.6665, 0.5376], ["Ga", 0.8289, 0.9981, 0.5336], ["Ga", 0.6633, 0.1656, 0.5355], ["Ga", 0.8345, 0.5008, 0.5366], ["Ga", 0.0003, 0.828, 0.535], ["Ga", 0.0033, 0.3365, 0.5351], ["N", 0.0, 0.5, 0.5228], ["N", 0.1667, 0.8333, 0.5228], ["N", 0.0, 0.0, 0.5228], ["N", 0.1667, 0.3333, 0.5228], ["N", 0.3333, 0.6667, 0.5228], ["N", 0.3333, 0.1667, 0.5228], ["N", 0.5, 0.5, 0.5228], ["N", 0.6667, 0.8333, 0.5228], ["N", 0.5, 0.0, 0.5228], ["N", 0.6667, 0.3333, 0.5228], ["N", 0.8333, 0.6667, 0.5228], ["N", 0.8333, 0.1667, 0.5228], ["Ga", 0.0, 0.5, 0.4815], ["Ga", 0.1667, 0.8333, 0.4815], ["Ga", 0.0, 0.0, 0.4815], ["Ga", 0.1667, 0.3333, 0.4815], ["Ga", 0.3333, 0.6667, 0.4815], ["Ga", 0.3333, 0.1667, 0.4815], ["Ga", 0.5, 0.5, 0.4815], ["Ga", 0.6667, 0.8333, 0.4815], ["Ga", 0.5, 0.0, 0.4815], ["Ga", 0.6667, 0.3333, 0.4815], ["Ga", 0.8333, 0.6667, 0.4815], ["Ga", 0.8333, 0.1667, 0.4815], ["N", 0.1667, 0.6667, 0.4681], ["N", 0.3333, 1.0, 0.4681], ["N", 0.1667, 0.1667, 0.4681], ["N", 0.3333, 0.5, 0.4681], ["N", 0.5, 0.8333, 0.4681], ["N", 0.5, 0.3333, 0.4681], ["N", 0.6667, 0.6667, 0.4681], ["N", 0.8333, 1.0, 0.4681], ["N", 0.6667, 0.1667, 0.4681], ["N", 0.8333, 0.5, 0.4681], ["N", 0.0, 0.8333, 0.4681], ["N", 1.0, 0.3333, 0.4681], ["Ga", 0.1667, 0.6667, 0.4268], ["Ga", 0.3333, 1.0, 0.4268], ["Ga", 0.1667, 0.1667, 0.4268], ["Ga", 0.3333, 0.5, 0.4268], ["Ga", 0.5, 0.8333, 0.4268], ["Ga", 0.5, 0.3333, 0.4268], ["Ga", 0.6667, 0.6667, 0.4268], ["Ga", 0.8333, 1.0, 0.4268], ["Ga", 0.6667, 0.1667, 0.4268], ["Ga", 0.8333, 0.5, 0.4268], ["Ga", 0.0, 0.8333, 0.4268], ["Ga", 1.0, 0.3333, 0.4268], ["N", 0.0, 0.5, 0.4134], ["N", 0.1667, 0.8333, 0.4134], ["N", 0.0, 0.0, 0.4134], ["N", 0.1667, 0.3333, 0.4134], ["N", 0.3333, 0.6667, 0.4134], ["N", 0.3333, 0.1667, 0.4134], ["N", 0.5, 0.5, 0.4134], ["N", 0.6667, 0.8333, 0.4134], ["N", 0.5, 0.0, 0.4134], ["N", 0.6667, 0.3333, 0.4134], ["N", 0.8333, 0.6667, 0.4134], ["N", 0.8333, 0.1667, 0.4134], ["Ga", 0.0, 0.5, 0.3721], ["Ga", 0.1667, 0.8333, 0.3721], ["Ga", 0.0, 0.0, 0.3721], ["Ga", 0.1667, 0.3333, 0.3721], ["Ga", 0.3333, 0.6667, 0.3721], ["Ga", 0.3333, 0.1667, 0.3721], ["Ga", 0.5, 0.5, 0.3721], ["Ga", 0.6667, 0.8333, 0.3721], ["Ga", 0.5, 0.0, 0.3721], ["Ga", 0.6667, 0.3333, 0.3721], ["Ga", 0.8333, 0.6667, 0.3721], ["Ga", 0.8333, 0.1667, 0.3721], ["N", 0.1667, 0.6667, 0.3587], ["N", 0.3333, 1.0, 0.3587], ["N", 0.1667, 0.1667, 0.3587], ["N", 0.3333, 0.5, 0.3587], ["N", 0.5, 0.8333, 0.3587], ["N", 0.5, 0.3333, 0.3587], ["N", 0.6667, 0.6667, 0.3587], ["N", 0.8333, 1.0, 0.3587], ["N", 0.6667, 0.1667, 0.3587], ["N", 0.8333, 0.5, 0.3587], ["N", 0.0, 0.8333, 0.3587], ["N", 1.0, 0.3333, 0.3587], ["H", 0.3333, 1.0, 0.3372], ["H", 0.1667, 0.1667, 0.3372], ["H", 0.3333, 0.5, 0.3372], ["H", 0.5, 0.8333, 0.3372], ["H", 0.6667, 0.6667, 0.3372], ["H", 0.6667, 0.1667, 0.3372], ["H", 0.8333, 0.5, 0.3372], ["H", 0.0, 0.8333, 0.3372], ["H", 1.0, 0.3333, 0.3372], ["Ga", 0.0061, 0.5035, 0.9984], ["Ga", 0.1569, 0.8236, 0.9981], ["Ga", 0.9976, 0.9954, 0.0014], ["Ga", 0.1658, 0.3348, 0.0073], ["Ga", 0.3344, 0.6737, 0.9972], ["Ga", 0.3422, 0.1825, 0.9996], ["Ga", 0.4992, 0.5094, 0.9979], ["Ga", 0.6705, 0.8408, 0.998], ["Ga", 0.4957, 0.9982, 0.0108], ["Ga", 0.6703, 0.3321, 0.9989], ["Ga", 0.8225, 0.6573, 0.9984], ["Ga", 0.8353, 0.1673, 0.9994], ["N", 0.1704, 0.6698, 0.0135], ["N", 0.3275, 0.0024, 0.0118], ["N", 0.1681, 0.1673, 0.0139], ["N", 0.3314, 0.5051, 0.0129], ["N", 0.5018, 0.8334, 0.0145], ["N", 0.5078, 0.3446, 0.013], ["N", 0.6643, 0.6723, 0.0129], ["N", 0.8354, 0.0029, 0.0138], ["N", 0.6671, 0.1652, 0.0145], ["N", 0.8359, 0.4973, 0.0128], ["N", 0.9935, 0.8255, 0.0132], ["N", 0.9982, 0.3334, 0.014], ["Ga", 0.1674, 0.6669, 0.0542], ["Ga", 0.3288, 0.9997, 0.0552], ["Ga", 0.1665, 0.1653, 0.0556], ["Ga", 0.3356, 0.5028, 0.0549], ["Ga", 0.5007, 0.8299, 0.0557], ["Ga", 0.5022, 0.3361, 0.0541], ["Ga", 0.6671, 0.6677, 0.0539], ["Ga", 0.8328, 0.9998, 0.0546], ["Ga", 0.6698, 0.1697, 0.0559], ["Ga", 0.8342, 0.5004, 0.0539], ["Ga", 0.9983, 0.8308, 0.0543], ["Ga", 0.9982, 0.3338, 0.0554], ["N", 0.0, 0.5, 0.0682], ["N", 0.1667, 0.8333, 0.0682], ["N", 0.0, 0.0, 0.0682], ["N", 0.1667, 0.3333, 0.0682], ["N", 0.3333, 0.6667, 0.0682], ["N", 0.3333, 0.1667, 0.0682], ["N", 0.5, 0.5, 0.0682], ["N", 0.6667, 0.8333, 0.0682], ["N", 0.5, 0.0, 0.0682], ["N", 0.6667, 0.3333, 0.0682], ["N", 0.8333, 0.6667, 0.0682], ["N", 0.8333, 0.1667, 0.0682], ["Ga", 0.0, 0.5, 0.1094], ["Ga", 0.1667, 0.8333, 0.1094], ["Ga", 0.0, 0.0, 0.1094], ["Ga", 0.1667, 0.3333, 0.1094], ["Ga", 0.3333, 0.6667, 0.1094], ["Ga", 0.3333, 0.1667, 0.1094], ["Ga", 0.5, 0.5, 0.1094], ["Ga", 0.6667, 0.8333, 0.1094], ["Ga", 0.5, 0.0, 0.1094], ["Ga", 0.6667, 0.3333, 0.1094], ["Ga", 0.8333, 0.6667, 0.1094], ["Ga", 0.8333, 0.1667, 0.1094], ["N", 0.1667, 0.6667, 0.1229], ["N", 0.3333, 1.0, 0.1229], ["N", 0.1667, 0.1667, 0.1229], ["N", 0.3333, 0.5, 0.1229], ["N", 0.5, 0.8333, 0.1229], ["N", 0.5, 0.3333, 0.1229], ["N", 0.6667, 0.6667, 0.1229], ["N", 0.8333, 1.0, 0.1229], ["N", 0.6667, 0.1667, 0.1229], ["N", 0.8333, 0.5, 0.1229], ["N", 0.0, 0.8333, 0.1229], ["N", 1.0, 0.3333, 0.1229], ["Ga", 0.1667, 0.6667, 0.1641], ["Ga", 0.3333, 1.0, 0.1641], ["Ga", 0.1667, 0.1667, 0.1641], ["Ga", 0.3333, 0.5, 0.1641], ["Ga", 0.5, 0.8333, 0.1641], ["Ga", 0.5, 0.3333, 0.1641], ["Ga", 0.6667, 0.6667, 0.1641], ["Ga", 0.8333, 1.0, 0.1641], ["Ga", 0.6667, 0.1667, 0.1641], ["Ga", 0.8333, 0.5, 0.1641], ["Ga", 0.0, 0.8333, 0.1641], ["Ga", 1.0, 0.3333, 0.1641], ["N", 0.0, 0.5, 0.1776], ["N", 0.1667, 0.8333, 0.1776], ["N", 0.0, 0.0, 0.1776], ["N", 0.1667, 0.3333, 0.1776], ["N", 0.3333, 0.6667, 0.1776], ["N", 0.3333, 0.1667, 0.1776], ["N", 0.5, 0.5, 0.1776], ["N", 0.6667, 0.8333, 0.1776], ["N", 0.5, 0.0, 0.1776], ["N", 0.6667, 0.3333, 0.1776], ["N", 0.8333, 0.6667, 0.1776], ["N", 0.8333, 0.1667, 0.1776], ["Ga", 0.0, 0.5, 0.2188], ["Ga", 0.1667, 0.8333, 0.2188], ["Ga", 0.0, 0.0, 0.2188], ["Ga", 0.1667, 0.3333, 0.2188], ["Ga", 0.3333, 0.6667, 0.2188], ["Ga", 0.3333, 0.1667, 0.2188], ["Ga", 0.5, 0.5, 0.2188], ["Ga", 0.6667, 0.8333, 0.2188], ["Ga", 0.5, 0.0, 0.2188], ["Ga", 0.6667, 0.3333, 0.2188], ["Ga", 0.8333, 0.6667, 0.2188], ["Ga", 0.8333, 0.1667, 0.2188], ["N", 0.1667, 0.6667, 0.2323], ["N", 0.3333, 1.0, 0.2323], ["N", 0.1667, 0.1667, 0.2323], ["N", 0.3333, 0.5, 0.2323], ["N", 0.5, 0.8333, 0.2323], ["N", 0.5, 0.3333, 0.2323], ["N", 0.6667, 0.6667, 0.2323], ["N", 0.8333, 1.0, 0.2323], ["N", 0.6667, 0.1667, 0.2323], ["N", 0.8333, 0.5, 0.2323], ["N", 0.0, 0.8333, 0.2323], ["N", 1.0, 0.3333, 0.2323], ["H", 0.3333, 1.0, 0.2538], ["H", 0.1667, 0.1667, 0.2538], ["H", 0.3333, 0.5, 0.2538], ["H", 0.5, 0.8333, 0.2538], ["H", 0.6667, 0.6667, 0.2538], ["H", 0.6667, 0.1667, 0.2538], ["H", 0.8333, 0.5, 0.2538], ["H", 0.0, 0.8333, 0.2538], ["H", 1.0, 0.3333, 0.2538], ["O", 0.6137, 0.8032, 0.773], ["La", 0.9632, 0.7562, 0.7095], ["La", 0.9182, 0.3783, 0.9257], ["La", 0.5766, 0.0476, 0.9443], ["Er", 0.6958, 0.0567, 0.6559], ["Er", 0.0205, 0.6376, 0.8583], ["O", 0.0078, 0.9897, 0.9632], ["Er", 0.4361, 0.5979, 0.7866], ["O", 0.477, 0.5241, 0.96], ["O", 0.3605, 0.7495, 0.7408], ["O", 0.4918, 0.5717, 0.8294], ["Er", 0.41, 0.3447, 0.8364], ["La", 0.8902, 0.0411, 0.9308], ["O", 0.8323, 0.1731, 0.961], ["O", 0.5124, 0.0853, 0.8584], ["O", 0.4006, 0.2971, 0.6926], ["O", 0.9086, 0.4013, 0.8581], ["O", 0.7713, 0.6072, 0.9615], ["O", 0.9846, 0.5858, 0.6877], ["O", 0.15, 0.9978, 0.842], ["Er", 0.2864, 0.9037, 0.7419], ["O", 0.6543, 0.2845, 0.9616], ["O", 0.5085, 0.0662, 0.7465], ["O", 0.0795, 0.4639, 0.7427], ["O", 0.5395, 0.8338, 0.8418], ["O", 0.7165, 0.8947, 0.6308], ["O", 0.1644, 0.836, 0.6294], ["O", 0.3757, 0.7295, 0.9608], ["O", 0.947, 0.3596, 0.7935], ["O", 0.5079, 0.4835, 0.6325], ["Er", 0.7313, 0.9304, 0.8103], ["O", 0.6768, 0.3294, 0.627], ["O", 0.0053, 0.963, 0.6815], ["Er", 0.538, 0.7064, 0.9298], ["O", 0.0448, 0.51, 0.9615], ["O", 0.7304, 0.4202, 0.7431], ["Er", 0.6784, 0.6436, 0.8607], ["O", 0.1244, 0.3108, 0.7013], ["O", 0.0541, 0.6276, 0.9062], ["O", 0.2357, 0.3962, 0.8568], ["O", 0.3482, 0.982, 0.9201], ["O", 0.0192, 0.6831, 0.8133], ["O", 0.8252, 0.8145, 0.8293], ["Er", 0.0991, 0.3922, 0.6593], ["La", 0.01, 0.2843, 0.8347], ["La", 0.6892, 0.2594, 0.7806], ["O", 0.4948, 0.2576, 0.8018], ["O", 0.9487, 0.075, 0.7962], ["La", 0.3072, 0.8077, 0.6625], ["O", 0.27, 0.9893, 0.784], ["O", 0.1071, 0.257, 0.6282], ["O", 0.351, 0.214, 0.9614], ["O", 0.5541, 0.5595, 0.9006], ["O", 0.6798, 0.8763, 0.9599], ["O", 0.5788, 0.9064, 0.6876], ["Er", 0.5884, 0.4549, 0.7166], ["O", 0.2153, 0.904, 0.6985], ["O", 0.3877, 0.252, 0.8817], ["Er", 0.6856, 0.3109, 0.8712], ["O", 0.0578, 0.7506, 0.7528], ["La", 0.5596, 0.6852, 0.6613], ["Er", 0.2016, 0.0206, 0.9433], ["O", 0.3864, 0.6998, 0.6291], ["Er", 0.3468, 0.6405, 0.8536], ["Er", 0.2778, 0.5312, 0.7222], ["La", 0.4093, 0.9463, 0.8178], ["Er", 0.2994, 0.0246, 0.8771], ["Er", 0.1835, 0.1518, 0.7011], ["O", 0.6916, 0.6575, 0.697], ["O", 0.0376, 0.2589, 0.9111], ["Er", 0.4922, 0.2912, 0.6521], ["O", 0.8679, 0.2656, 0.6678], ["O", 0.5079, 0.0141, 0.6329], ["Er", 0.0829, 0.5862, 0.7812], ["O", 0.6328, 0.0592, 0.8026], ["O", 0.0916, 0.9967, 0.9044], ["La", 0.2694, 0.3693, 0.9033], ["O", 0.8479, 0.0705, 0.8525], ["O", 0.2557, 0.7866, 0.8599], ["O", 0.2696, 0.3291, 0.7973], ["O", 0.7112, 0.1607, 0.9063], ["La", 0.5671, 0.4027, 0.9358], ["O", 0.3187, 0.597, 0.902], ["O", 0.6392, 0.4437, 0.8474], ["La", 0.8588, 0.3588, 0.7129], ["Er", 0.3423, 0.2288, 0.7708], ["La", 0.035, 0.8875, 0.7977], ["Er", 0.6423, 0.98, 0.8763], ["La", 0.0184, 0.2258, 0.7603], ["O", 0.0266, 0.5007, 0.629], ["Er", 0.9544, 0.9463, 0.8655], ["O", 0.6817, 0.3839, 0.6825], ["O", 0.5077, 0.8712, 0.9117], ["O", 0.7588, 0.4527, 0.908], ["La", 0.9171, 0.7045, 0.9245], ["O", 0.2765, 0.6372, 0.8056], ["O", 0.8586, 0.6951, 0.6308], ["Er", 0.5979, 0.9351, 0.7377], ["O", 0.9, 0.725, 0.8757], ["O", 0.8008, 0.1505, 0.7407], ["O", 0.757, 0.8655, 0.8964], ["O", 0.2966, 0.1389, 0.6299], ["Er", 0.2627, 0.7421, 0.9246], ["O", 0.4178, 0.4634, 0.7462], ["O", 0.3045, 0.5931, 0.6791], ["Er", 0.8488, 0.5035, 0.6503], ["O", 0.1514, 0.1074, 0.7445], ["O", 0.141, 0.8133, 0.9592], ["La", 0.0427, 0.9519, 0.6383]]}, "structure_after_r2scan": {"lattice_angstrom": [[9.567, 5.524, 0.0], [-9.567, 5.524, 0.0], [0.0, 0.0, 47.479]], "sites_fractional": [["Ga", 0.008, 0.5027, 0.5922], ["Ga", 0.1746, 0.8312, 0.5923], ["Ga", 0.0036, 0.0041, 0.5783], ["Ga", 0.1619, 0.3233, 0.5932], ["Ga", 0.343, 0.6705, 0.5935], ["Ga", 0.3321, 0.1612, 0.5923], ["Ga", 0.4995, 0.4956, 0.5942], ["Ga", 0.669, 0.8394, 0.5938], ["Ga", 0.5009, 0.0002, 0.5947], ["Ga", 0.6706, 0.3353, 0.5898], ["Ga", 0.8336, 0.6687, 0.5929], ["Ga", 0.8387, 0.1722, 0.5839], ["N", 0.174, 0.6672, 0.578], ["N", 0.3372, 0.9989, 0.5779], ["N", 0.1729, 0.1688, 0.5754], ["N", 0.3312, 0.4948, 0.58], ["N", 0.507, 0.8396, 0.5779], ["N", 0.4992, 0.331, 0.5779], ["N", 0.666, 0.6692, 0.5796], ["N", 0.834, 0.0017, 0.5761], ["N", 0.6681, 0.1653, 0.5774], ["N", 0.8403, 0.5058, 0.5779], ["N", 0.0037, 0.8343, 0.5774], ["N", 0.005, 0.3367, 0.5764], ["Ga", 0.1686, 0.6668, 0.5371], ["Ga", 0.3344, 1.0, 0.5372], ["Ga", 0.1723, 0.1717, 0.5348], ["Ga", 0.3338, 0.5002, 0.5381], ["Ga", 0.5003, 0.8345, 0.5374], ["Ga", 0.4994, 0.3337, 0.5371], ["Ga", 0.6657, 0.6664, 0.5378], ["Ga", 0.8292, 0.9984, 0.5343], ["Ga", 0.6638, 0.1656, 0.536], ["Ga", 0.8348, 0.5009, 0.537], ["Ga", 0.0005, 0.8285, 0.5356], ["Ga", 0.0029, 0.3363, 0.5356], ["N", 0.0, 0.5, 0.5228], ["N", 0.1667, 0.8333, 0.5228], ["N", 0.0, 0.0, 0.5228], ["N", 0.1667, 0.3333, 0.5228], ["N", 0.3333, 0.6667, 0.5228], ["N", 0.3333, 0.1667, 0.5228], ["N", 0.5, 0.5, 0.5228], ["N", 0.6667, 0.8333, 0.5228], ["N", 0.5, 0.0, 0.5228], ["N", 0.6667, 0.3333, 0.5228], ["N", 0.8333, 0.6667, 0.5228], ["N", 0.8333, 0.1667, 0.5228], ["Ga", 0.0, 0.5, 0.4815], ["Ga", 0.1667, 0.8333, 0.4815], ["Ga", 0.0, 0.0, 0.4815], ["Ga", 0.1667, 0.3333, 0.4815], ["Ga", 0.3333, 0.6667, 0.4815], ["Ga", 0.3333, 0.1667, 0.4815], ["Ga", 0.5, 0.5, 0.4815], ["Ga", 0.6667, 0.8333, 0.4815], ["Ga", 0.5, 0.0, 0.4815], ["Ga", 0.6667, 0.3333, 0.4815], ["Ga", 0.8333, 0.6667, 0.4815], ["Ga", 0.8333, 0.1667, 0.4815], ["N", 0.1667, 0.6667, 0.4681], ["N", 0.3333, 1.0, 0.4681], ["N", 0.1667, 0.1667, 0.4681], ["N", 0.3333, 0.5, 0.4681], ["N", 0.5, 0.8333, 0.4681], ["N", 0.5, 0.3333, 0.4681], ["N", 0.6667, 0.6667, 0.4681], ["N", 0.8333, 1.0, 0.4681], ["N", 0.6667, 0.1667, 0.4681], ["N", 0.8333, 0.5, 0.4681], ["N", 0.0, 0.8333, 0.4681], ["N", 1.0, 0.3333, 0.4681], ["Ga", 0.1667, 0.6667, 0.4268], ["Ga", 0.3333, 1.0, 0.4268], ["Ga", 0.1667, 0.1667, 0.4268], ["Ga", 0.3333, 0.5, 0.4268], ["Ga", 0.5, 0.8333, 0.4268], ["Ga", 0.5, 0.3333, 0.4268], ["Ga", 0.6667, 0.6667, 0.4268], ["Ga", 0.8333, 1.0, 0.4268], ["Ga", 0.6667, 0.1667, 0.4268], ["Ga", 0.8333, 0.5, 0.4268], ["Ga", 0.0, 0.8333, 0.4268], ["Ga", 1.0, 0.3333, 0.4268], ["N", 0.0, 0.5, 0.4134], ["N", 0.1667, 0.8333, 0.4134], ["N", 0.0, 0.0, 0.4134], ["N", 0.1667, 0.3333, 0.4134], ["N", 0.3333, 0.6667, 0.4134], ["N", 0.3333, 0.1667, 0.4134], ["N", 0.5, 0.5, 0.4134], ["N", 0.6667, 0.8333, 0.4134], ["N", 0.5, 0.0, 0.4134], ["N", 0.6667, 0.3333, 0.4134], ["N", 0.8333, 0.6667, 0.4134], ["N", 0.8333, 0.1667, 0.4134], ["Ga", 0.0, 0.5, 0.3721], ["Ga", 0.1667, 0.8333, 0.3721], ["Ga", 0.0, 0.0, 0.3721], ["Ga", 0.1667, 0.3333, 0.3721], ["Ga", 0.3333, 0.6667, 0.3721], ["Ga", 0.3333, 0.1667, 0.3721], ["Ga", 0.5, 0.5, 0.3721], ["Ga", 0.6667, 0.8333, 0.3721], ["Ga", 0.5, 0.0, 0.3721], ["Ga", 0.6667, 0.3333, 0.3721], ["Ga", 0.8333, 0.6667, 0.3721], ["Ga", 0.8333, 0.1667, 0.3721], ["N", 0.1667, 0.6667, 0.3587], ["N", 0.3333, 1.0, 0.3587], ["N", 0.1667, 0.1667, 0.3587], ["N", 0.3333, 0.5, 0.3587], ["N", 0.5, 0.8333, 0.3587], ["N", 0.5, 0.3333, 0.3587], ["N", 0.6667, 0.6667, 0.3587], ["N", 0.8333, 1.0, 0.3587], ["N", 0.6667, 0.1667, 0.3587], ["N", 0.8333, 0.5, 0.3587], ["N", 0.0, 0.8333, 0.3587], ["N", 1.0, 0.3333, 0.3587], ["H", 0.3333, 1.0, 0.3372], ["H", 0.1667, 0.1667, 0.3372], ["H", 0.3333, 0.5, 0.3372], ["H", 0.5, 0.8333, 0.3372], ["H", 0.6667, 0.6667, 0.3372], ["H", 0.6667, 0.1667, 0.3372], ["H", 0.8333, 0.5, 0.3372], ["H", 0.0, 0.8333, 0.3372], ["H", 1.0, 0.3333, 0.3372], ["Ga", 0.9954, 0.5018, 0.998], ["Ga", 0.1544, 0.8222, 0.9977], ["Ga", 0.9964, 0.9942, 0.0009], ["Ga", 0.1647, 0.334, 0.0065], ["Ga", 0.3309, 0.6718, 0.995], ["Ga", 0.3375, 0.1793, 0.9985], ["Ga", 0.4968, 0.5089, 0.9979], ["Ga", 0.6673, 0.8376, 0.9973], ["Ga", 0.4953, 0.9999, 0.0096], ["Ga", 0.6649, 0.3265, 0.9997], ["Ga", 0.8183, 0.6547, 0.9987], ["Ga", 0.833, 0.1646, 0.9986], ["N", 0.1662, 0.6657, 0.0125], ["N", 0.3256, 0.001, 0.0118], ["N", 0.1658, 0.1664, 0.0139], ["N", 0.3291, 0.5052, 0.0128], ["N", 0.4975, 0.8321, 0.0132], ["N", 0.5022, 0.3416, 0.0128], ["N", 0.6616, 0.6713, 0.0132], ["N", 0.8328, 0.0002, 0.0135], ["N", 0.668, 0.1632, 0.0153], ["N", 0.8279, 0.4943, 0.0138], ["N", 0.9911, 0.8235, 0.0132], ["N", 0.9967, 0.3336, 0.013], ["Ga", 0.1671, 0.6664, 0.0534], ["Ga", 0.3287, 0.9997, 0.0547], ["Ga", 0.1663, 0.1654, 0.0552], ["Ga", 0.335, 0.5029, 0.0544], ["Ga", 0.5001, 0.8298, 0.0547], ["Ga", 0.5011, 0.3356, 0.0538], ["Ga", 0.6667, 0.6676, 0.0538], ["Ga", 0.8325, 0.9995, 0.0541], ["Ga", 0.6695, 0.1689, 0.0559], ["Ga", 0.833, 0.5, 0.0542], ["Ga", 0.998, 0.8306, 0.054], ["Ga", 0.9978, 0.3338, 0.0546], ["N", 0.0, 0.5, 0.0682], ["N", 0.1667, 0.8333, 0.0682], ["N", 0.0, 0.0, 0.0682], ["N", 0.1667, 0.3333, 0.0682], ["N", 0.3333, 0.6667, 0.0682], ["N", 0.3333, 0.1667, 0.0682], ["N", 0.5, 0.5, 0.0682], ["N", 0.6667, 0.8333, 0.0682], ["N", 0.5, 0.0, 0.0682], ["N", 0.6667, 0.3333, 0.0682], ["N", 0.8333, 0.6667, 0.0682], ["N", 0.8333, 0.1667, 0.0682], ["Ga", 0.0, 0.5, 0.1094], ["Ga", 0.1667, 0.8333, 0.1094], ["Ga", 0.0, 0.0, 0.1094], ["Ga", 0.1667, 0.3333, 0.1094], ["Ga", 0.3333, 0.6667, 0.1094], ["Ga", 0.3333, 0.1667, 0.1094], ["Ga", 0.5, 0.5, 0.1094], ["Ga", 0.6667, 0.8333, 0.1094], ["Ga", 0.5, 0.0, 0.1094], ["Ga", 0.6667, 0.3333, 0.1094], ["Ga", 0.8333, 0.6667, 0.1094], ["Ga", 0.8333, 0.1667, 0.1094], ["N", 0.1667, 0.6667, 0.1229], ["N", 0.3333, 1.0, 0.1229], ["N", 0.1667, 0.1667, 0.1229], ["N", 0.3333, 0.5, 0.1229], ["N", 0.5, 0.8333, 0.1229], ["N", 0.5, 0.3333, 0.1229], ["N", 0.6667, 0.6667, 0.1229], ["N", 0.8333, 1.0, 0.1229], ["N", 0.6667, 0.1667, 0.1229], ["N", 0.8333, 0.5, 0.1229], ["N", 0.0, 0.8333, 0.1229], ["N", 1.0, 0.3333, 0.1229], ["Ga", 0.1667, 0.6667, 0.1641], ["Ga", 0.3333, 1.0, 0.1641], ["Ga", 0.1667, 0.1667, 0.1641], ["Ga", 0.3333, 0.5, 0.1641], ["Ga", 0.5, 0.8333, 0.1641], ["Ga", 0.5, 0.3333, 0.1641], ["Ga", 0.6667, 0.6667, 0.1641], ["Ga", 0.8333, 1.0, 0.1641], ["Ga", 0.6667, 0.1667, 0.1641], ["Ga", 0.8333, 0.5, 0.1641], ["Ga", 0.0, 0.8333, 0.1641], ["Ga", 1.0, 0.3333, 0.1641], ["N", 0.0, 0.5, 0.1776], ["N", 0.1667, 0.8333, 0.1776], ["N", 0.0, 0.0, 0.1776], ["N", 0.1667, 0.3333, 0.1776], ["N", 0.3333, 0.6667, 0.1776], ["N", 0.3333, 0.1667, 0.1776], ["N", 0.5, 0.5, 0.1776], ["N", 0.6667, 0.8333, 0.1776], ["N", 0.5, 0.0, 0.1776], ["N", 0.6667, 0.3333, 0.1776], ["N", 0.8333, 0.6667, 0.1776], ["N", 0.8333, 0.1667, 0.1776], ["Ga", 0.0, 0.5, 0.2188], ["Ga", 0.1667, 0.8333, 0.2188], ["Ga", 0.0, 0.0, 0.2188], ["Ga", 0.1667, 0.3333, 0.2188], ["Ga", 0.3333, 0.6667, 0.2188], ["Ga", 0.3333, 0.1667, 0.2188], ["Ga", 0.5, 0.5, 0.2188], ["Ga", 0.6667, 0.8333, 0.2188], ["Ga", 0.5, 0.0, 0.2188], ["Ga", 0.6667, 0.3333, 0.2188], ["Ga", 0.8333, 0.6667, 0.2188], ["Ga", 0.8333, 0.1667, 0.2188], ["N", 0.1667, 0.6667, 0.2323], ["N", 0.3333, 1.0, 0.2323], ["N", 0.1667, 0.1667, 0.2323], ["N", 0.3333, 0.5, 0.2323], ["N", 0.5, 0.8333, 0.2323], ["N", 0.5, 0.3333, 0.2323], ["N", 0.6667, 0.6667, 0.2323], ["N", 0.8333, 1.0, 0.2323], ["N", 0.6667, 0.1667, 0.2323], ["N", 0.8333, 0.5, 0.2323], ["N", 0.0, 0.8333, 0.2323], ["N", 1.0, 0.3333, 0.2323], ["H", 0.3333, 1.0, 0.2538], ["H", 0.1667, 0.1667, 0.2538], ["H", 0.3333, 0.5, 0.2538], ["H", 0.5, 0.8333, 0.2538], ["H", 0.6667, 0.6667, 0.2538], ["H", 0.6667, 0.1667, 0.2538], ["H", 0.8333, 0.5, 0.2538], ["H", 0.0, 0.8333, 0.2538], ["H", 1.0, 0.3333, 0.2538], ["O", 0.5906, 0.7939, 0.7736], ["La", 0.9458, 0.7519, 0.7102], ["La", 0.9193, 0.3576, 0.9236], ["La", 0.5729, 0.0349, 0.9422], ["Er", 0.6865, 0.0461, 0.6565], ["Er", 0.0112, 0.6159, 0.8588], ["O", 0.0104, 0.9905, 0.9631], ["Er", 0.4302, 0.5702, 0.7859], ["O", 0.4742, 0.5231, 0.9603], ["O", 0.3454, 0.7439, 0.7327], ["O", 0.4861, 0.5534, 0.8302], ["Er", 0.4128, 0.3274, 0.8343], ["La", 0.8811, 0.0184, 0.9294], ["O", 0.8283, 0.1615, 0.9604], ["O", 0.5037, 0.0649, 0.8605], ["O", 0.3993, 0.2877, 0.6921], ["O", 0.8968, 0.3795, 0.8594], ["O", 0.761, 0.601, 0.9622], ["O", 0.9748, 0.5876, 0.6884], ["O", 0.1226, 0.9495, 0.843], ["Er", 0.2636, 0.8789, 0.7422], ["O", 0.6242, 0.2531, 0.9643], ["O", 0.484, 0.0288, 0.7553], ["O", 0.0619, 0.446, 0.7415], ["O", 0.5283, 0.8191, 0.8396], ["O", 0.7138, 0.8925, 0.6313], ["O", 0.1655, 0.8327, 0.6306], ["O", 0.3571, 0.7123, 0.9576], ["O", 0.9469, 0.3412, 0.7926], ["O", 0.5056, 0.4819, 0.6329], ["Er", 0.7228, 0.9067, 0.8102], ["O", 0.6771, 0.3359, 0.6273], ["O", 0.9983, 0.9609, 0.6825], ["Er", 0.5345, 0.6916, 0.9273], ["O", 0.9837, 0.5054, 0.9606], ["O", 0.6824, 0.3842, 0.7438], ["Er", 0.6657, 0.6165, 0.8619], ["O", 0.121, 0.2934, 0.7011], ["O", 0.056, 0.6011, 0.9049], ["O", 0.2167, 0.3839, 0.8532], ["O", 0.3396, 0.9695, 0.9179], ["O", 0.0058, 0.6462, 0.8137], ["O", 0.8061, 0.7844, 0.83], ["Er", 0.081, 0.3706, 0.6604], ["La", 0.9866, 0.2569, 0.8352], ["La", 0.6963, 0.2448, 0.7814], ["O", 0.4845, 0.2059, 0.8058], ["O", 0.9342, 0.0408, 0.793], ["La", 0.2937, 0.7905, 0.6664], ["O", 0.2489, 0.9653, 0.7848], ["O", 0.0909, 0.2455, 0.6276], ["O", 0.3376, 0.2038, 0.9604], ["O", 0.5411, 0.5284, 0.9013], ["O", 0.6682, 0.8624, 0.9591], ["O", 0.5653, 0.8948, 0.6871], ["Er", 0.5712, 0.4493, 0.7164], ["O", 0.2109, 0.9096, 0.7001], ["O", 0.3543, 0.2204, 0.8763], ["Er", 0.6777, 0.288, 0.8713], ["O", 0.0439, 0.7278, 0.753], ["La", 0.5557, 0.6823, 0.6618], ["Er", 0.1955, 0.0104, 0.9412], ["O", 0.3912, 0.7063, 0.63], ["Er", 0.3374, 0.6253, 0.8498], ["Er", 0.2594, 0.518, 0.7207], ["La", 0.4259, 0.9553, 0.8154], ["Er", 0.2873, 0.9993, 0.875], ["Er", 0.187, 0.1407, 0.7014], ["O", 0.6892, 0.6547, 0.6977], ["O", 0.0441, 0.2403, 0.9139], ["Er", 0.4931, 0.2929, 0.652], ["O", 0.8551, 0.2533, 0.6696], ["O", 0.5133, 0.0221, 0.633], ["Er", 0.0759, 0.563, 0.7811], ["O", 0.6667, 0.0714, 0.81], ["O", 0.0675, 0.9576, 0.9048], ["La", 0.2692, 0.357, 0.8985], ["O", 0.8443, 0.0397, 0.8538], ["O", 0.2457, 0.7637, 0.8622], ["O", 0.31, 0.3247, 0.7936], ["O", 0.7159, 0.1382, 0.9046], ["La", 0.5625, 0.3932, 0.9381], ["O", 0.3316, 0.5927, 0.8977], ["O", 0.6298, 0.4198, 0.8481], ["La", 0.8386, 0.3514, 0.7131], ["Er", 0.3461, 0.1823, 0.7716], ["La", 0.0153, 0.8526, 0.7991], ["Er", 0.6346, 0.9589, 0.8743], ["La", 0.0054, 0.2013, 0.7579], ["O", 0.0168, 0.4894, 0.6302], ["Er", 0.9364, 0.9073, 0.8663], ["O", 0.6784, 0.3893, 0.6824], ["O", 0.5058, 0.8592, 0.9101], ["O", 0.7437, 0.4159, 0.909], ["La", 0.923, 0.6752, 0.9269], ["O", 0.2703, 0.6099, 0.8018], ["O", 0.8567, 0.6918, 0.6312], ["Er", 0.5755, 0.9135, 0.738], ["O", 0.8837, 0.6899, 0.8767], ["O", 0.7781, 0.1362, 0.7412], ["O", 0.7331, 0.8297, 0.8958], ["O", 0.2983, 0.1433, 0.6302], ["Er", 0.2727, 0.7361, 0.9173], ["O", 0.4187, 0.4876, 0.7416], ["O", 0.274, 0.5703, 0.6774], ["Er", 0.846, 0.5049, 0.6509], ["O", 0.1606, 0.1027, 0.744], ["O", 0.1376, 0.8131, 0.9593], ["La", 0.0436, 0.949, 0.6398]]}, "definitions": "The barrier for holes is the channel's valence edge less the insulator's, and that for electrons is the insulator's conduction edge less the channel's. By our own rule, the glass's valence edge passes over one filled level for every 20 anions, which in oxides usually puts it 0.2 to 0.7 eV under the highest, and with nitrogen can put it further. Its conduction edge passes over up to as many empty levels that are spread over fewer than ten atoms.", "run_times": ["r²SCAN and HSE06 on the channel's crystal in our DFT code (4 atoms): 11 s on 16 vCPUs (Intel Xeon).", "melt, quench and vibrations of the glass with PET-MAD, 6 runs (95 atoms): 1,516 to 1,742 s each on 4 vCPUs (AMD EPYC).", "r²SCAN relaxation of the glass in our DFT code, 6 runs (95 atoms): 236 to 958 s each on 16 vCPUs (Intel Xeon).", "levels of the glass in our DFT code, once with HSE06 and twice with dielectric-dependent PBE0, 6 runs (95 atoms): 348 to 632 s each on 16 vCPUs (Intel Xeon).", "melt and quench of the insulator on the channel with PET-MAD, 10 runs (277 atoms): 1,313 to 5,399 s each on 16 vCPUs (AMD EPYC).", "r²SCAN relaxation of the stack in our DFT code, 10 runs (367 atoms): 609 to 1,323 s each on 16 vCPUs (Intel Xeon)."]}